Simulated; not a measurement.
{"formula": "In2Zr3Te6", "space_group": "C2/m", "property": "orbital make-up of the electronic states", "method": {"name": "r²SCAN+rVV10, with Löwdin's projections of the states", "program": "our DFT code", "known_error": "In our tests on 61 crystals, our DFT code and VASP agreed within 0.05 eV on a centre and 1 point on a share nine times in ten, but another choice of orbitals often changes a share by 10 to 60% of itself, and typically moves a centre by 0.1 eV, or by 0.3 for an early metal's d and 0.7 for a metal's p."}, "notes": ["Our DFT code projects the states on free atoms' orbitals, made orthogonal by Löwdin's method, and our own script averages over energy, so counts and shares are approximate.", "A shell's centre is the mean energy of the middle 80% of its filled states, over all its element's atoms, and its marks are the means around their 10% and 90% points. Its count includes its share of the bonds, so a formally empty shell has one too.", "Energies are from the Fermi level, and states are counted down to −17 eV. A shell may have gaps between its marks, so its centre is a mean and needn't be a level. Weight in a distant band can pull a mark far out, and the centre too.", "Densities of states are of both spins, and are converged to about 5%, except beside narrow peaks and in dips. Those at the Fermi level are averaged over about 0.1 eV, so beside a steep edge they take in its tail.", "The rest of the states lies in shells that aren't named, such as most elements' outer s, or in no orbital, as between the atoms. Most metals' empty p shells aren't projected on, so their neighbours' counts and shares take in part of that weight.", "These states are calculated without spin–orbit coupling, which would split In 5p and Te 5p."], "values": {"filled_shells": {"In 5s": {"electrons_per_atom": 1.8, "centre_eV": -4.43, "lower_mark_eV": -7.3, "upper_mark_eV": -1.4}, "In 5p": {"electrons_per_atom": 1.2, "centre_eV": null, "lower_mark_eV": null, "upper_mark_eV": -2.7}, "Zr 4d": {"electrons_per_atom": 3.0, "centre_eV": -2.9, "lower_mark_eV": null, "upper_mark_eV": -0.3}, "Te 5s": {"electrons_per_atom": 1.7, "centre_eV": -11.92, "lower_mark_eV": -12.5, "upper_mark_eV": -9.8}, "Te 5p": {"electrons_per_atom": 4.4, "centre_eV": -3.52, "lower_mark_eV": -5.5, "upper_mark_eV": -1.8}}, "states_at_the_fermi_level_per_eV_per_atom": 0.45, "mean_states_per_eV_per_atom_in_ranges_from_the_fermi_level": {"−1.5 to 0 eV": 0.25, "−0.3 to 0 eV": 0.35, "0 to 0.3 eV": 0.63, "0 to 1.5 eV": 0.79}, "shares_at_the_fermi_level_percent": {"Zr 4d": 75, "Te 5p": 13, "In 5p": 3, "In 5s": 2, "Te 5s": 1, "the rest": 5}, "states_at_the_fermi_level_per_eV_per_atom_of_its_element": {"In 5s": 0.054, "In 5p": 0.086, "Zr 4d": 1.25, "Te 5s": 0.009, "Te 5p": 0.11}}, "structure": {"cell": {"a": 6.933, "b": 12.025, "c": 8.436, "beta": 106}, "sites": [["In", "4g", 0, 0.1657, 0], ["Zr", "2c", 0, 0, 0.5], ["Zr", "4h", 0, 0.331, 0.5], ["Te", "4i", 0.2619, 0, 0.2793], ["Te", "8j", 0.2421, 0.1655, 0.7216]], "relaxed_in": "r²SCAN+rVV10", "starting_structure": "a calculated one from the Alexandria database"}, "ground_state": {"method": "r²SCAN+rVV10", "program": "our DFT code", "energy_above_hull_meV_per_atom": 54, "magnetic_order": "none"}, "notes_on_the_results": {"notes": ["Part of In 5p lies far down, among the s bands, which pull its lower mark down to −12.1 eV, and can pull its centre too, which comes out at −5.95 eV, so neither is given as a value.", "Part of Zr 4d lies far down, among the s bands, which pull its lower mark down to −7.5 eV, so that isn't given as a value.", "Within 1.5 eV of the Fermi level the density of states, per eV and atom and averaged over about 0.1 eV, is highest (1.07) at +1.30 eV. Within 1.5 eV of the Fermi level it is lowest (0.074) at −0.70 eV."]}, "run_times": {"this_property": ["Our DFT code, r²SCAN+rVV10 single point with density of states (11 atoms, 180 k-points, 968-point k-mesh for the density of states): 77 s on 16 vCPUs (AMD EPYC)."]}}